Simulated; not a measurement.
{"formula": "RbDyO2", "space_group": "R-3m", "property": "band gap", "method": {"name": "HSE06, without phonons or spin–orbit coupling", "program": "our DFT code"}, "notes": ["Real 4f levels can lie within the gap, and absorb light below it.", "Coordinates of k are in the reciprocal axes of the conventional cell.", "The remaining notes are on the crystal's structure and ground state.", "Dy is calculated as trivalent, with its 4f electrons held in the core, so their moment and levels are left out. Its PAW file is pslibrary's, regenerated with an added f projector that was set by agreement with VASP."], "values": {"band_gap_eV": 5.08, "gap_type": "indirect", "valence_top_at": "Γ", "conduction_bottom_at": "zone-boundary point k = (0, 0.5, 1)", "least_direct_gap_eV": 5.26, "least_direct_gap_at": "zone-boundary point k = (0, 0.5, 1)"}, "structure": {"cell": {"a": 3.478, "c": 19.527}, "sites": [["Rb", "3a", 0, 0, 0], ["Dy", "3b", 0, 0, 0.5], ["O", "6c", 0, 0, 0.2253]], "relaxed_in": "r²SCAN", "starting_structure": "a measured one from the Crystallography Open Database"}, "ground_state": {"method": "r²SCAN", "program": "our DFT code", "energy_above_hull_meV_per_atom": 0, "band_gap_eV": 4.08, "magnetic_order_without_4f_moments": "none"}, "notes_on_the_results": {"on_the_method": {"known_error": "In our tests on crystals other than halides to which it gave 4 to 6 eV, HSE06 missed 14 measured band gaps by 0.4 eV on average, nearly always too narrow, and 28 edges of absorption by as much, either way."}}, "run_times": {"this_property": ["Our DFT code, HSE06 single point with band energies (4 atoms, 81 k-points, bands at 4 k-points): 18 s on 16 vCPUs (AMD EPYC)."]}}